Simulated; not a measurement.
{"formula": "Zr2Co", "space_group": "I4/mcm", "property": "vacancy", "of": {"defect": "Zr vacancy", "ends_as": "Co on Zr's site beside a vacancy of Co", "charge": 0}, "method": {"name": "r²SCAN supercell, relaxed in a fixed cell", "program": "dft", "known_error": "In 25 pure metals the vacancy's energy was 0.3 eV from the measured one on average and up to 1.1 eV off; no alloy or metallic compound was checked, and of magnetic compounds only two oxides, whose O vacancies were 0.3 and 0.9 eV too high."}, "notes": ["It is in an antiferromagnetic supercell of 48 atoms that repeats every 10.5 Å.", "The remaining notes are on the crystal's structure and ground state.", "r²SCAN puts the magnetic metals Cr, Fe and Co too low in energy beside many of their compounds, so one that has been made can seem unstable, most of all where that element is among its competing phases.", "r²SCAN can give a metal moments that are too large, or that the real one lacks, and can choose the wrong order."], "caution": "Some of these results are doubtful; see the notes after them.", "values": {"formation_energy_with_its_atom_put_in_its_element_eV": 2.71, "the_same_with_no_atom_moved_eV": 3.22, "element_as": "ω-Zr (space group P6/mmm, lower in r²SCAN than its usual form)", "change_of_net_moment_muB": 0.2}, "structure": {"cell": {"a": 6.317, "c": 5.598}, "sites": [["Zr", "8h", 0.1752, 0.6752, 0], ["Co", "4a", 0, 0, 0.25]], "relaxed_in": "r²SCAN", "starting_structure": "a measured one from the Crystallography Open Database"}, "ground_state": {"method": "r²SCAN", "program": "dft", "energy_above_hull_meV_per_atom": 46, "magnetic_order": "antiferromagnetic"}, "notes_on_the_results": {"notes": ["A magnetic order or a slight distortion makes its Zr atoms unlike, and this is the cheapest that was calculated.", "Relaxing moves the nearest atoms: 4 Co by up to 2.55 Å inwards; 3 Zr by 0.08 to 0.31 Å inwards. One Co atom moves into the empty site and leaves its own, so the defect is an antisite beside a vacancy of Co. The distances that shorten by 0.4 Å or more, to under 3.6 Å, are 1 Co–Zr from 4.62 to 2.79 Å, 1 Co–Zr from 4.80 to 2.92 Å, 1 Co–Co from 5.28 to 2.54 Å, 1 Co–Zr from 5.78 to 3.22 Å, 1 Co–Co from 4.48 to 2.72 Å, 1 Co–Zr from 4.63 to 3.29 Å and 2 more, which may include new bonds.", "A learned potential (PET-OMat) gave DFT its first guesses. It also pushed the atoms around this vacancy to look for other minima, and the lowest that it reached in that way led DFT to the form that counts. Such a search can miss a still lower one. Also relaxed: Zr from its first guess, 0.15 eV higher (its largest move is Zr's 0.39 Å); another Zr, 0.25 eV higher (its largest move is Zr's 0.28 Å). Part of that comparison is only on the relaxation's coarser k-points.", "The crystal lies above a mixture that has elemental Zr, so Zr's chemical potential in it may be above the element's, which would raise the energy by as much.", "The remaining notes are on the crystal's structure and ground state.", "Learned potentials relaxed some other structures of this formula and put them higher, and DFT didn't calculate them, so one may still be lower.", "In its magnetic order, a distortion strains the crystal by up to 0.3%, which is averaged out in the structure that is given."]}, "run_times": {"this_property": ["The learned potential PET-OMat, relaxations of a supercell with a vacancy (47 atoms, 2 defect positions): 27 s on 16 vCPUs (Intel Xeon).", "r²SCAN relaxation in a fixed cell, 5 runs (3×3×3 k-mesh, spin-polarised): from 90 s (47 atoms, 4 steps) to 11 min (47 atoms, 9 steps) on 16 vCPUs, summing to 27 min.", "r²SCAN single point, 5 runs (spin-polarised): from 48 s (12 atoms, 768 k-points) to 16 min (47 atoms, 192 k-points) on 16 vCPUs, summing to 30 min.", "r²SCAN single point (12 atoms, 108 k-points, spin-polarised): 45 s on 4 vCPUs (Intel Xeon).", "Together these used 15 vCPU-hours.", "Its runs, timed or not, include those on the perfect crystal, but not any shared ones behind its element's energy."]}}